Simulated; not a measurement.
{"formula": "Sr3Sn4", "space_group": "Cmcm", "property": "optical response and colour of a metal", "method": {"name": "r²SCAN", "program": "dft", "known_error": "In our tests on 21 metals, its reflectance near 633 nm missed the measured one by 4 percentage points in the median, but by 19 to 28 in copper, TiN and AuAl₂, and in an earlier test by 38 in VN."}, "notes": ["The spectrum is that of independent particles, without local fields or spin–orbit coupling. The free electrons' damping isn't calculated, but taken as 0.1 eV. The transitions between bands are smeared by 0.1 eV, and their lifetimes, which would smooth peaks and dips, are left out.", "A reflectance is a flat surface's at normal incidence, and the colour is that of its mirror reflection in daylight. They and ε are means over polarisations. The film is free-standing and has that mean ε, and the sunlight is AM1.5G. The sphere is far smaller than the wavelength, and a value for a range is a mean over photon energy. The dip is the lowest clear local minimum from 390 to 750 nm, and its place is only rough.", "The lowest plasmon is taken as the first energy at which ε₁ rises through zero with an ε₂ under 2, or under 5 if that zero is sharp. The strongest peak of energy loss can lie far higher. Over 8 eV ε₁ often grazes zero, so the plasmon can be many eV wide, and another zero could have counted. Its energy hasn't been tested against measurement."], "structure": {"cell": {"a": 4.941, "b": 12.005, "c": 15.71}, "sites": [["Sr", "4c", 0, 0.0125, 0.25], ["Sr", "8f", 0, 0.2966, 0.0982], ["Sn", "4a", 0, 0, 0], ["Sn", "4c", 0, 0.7311, 0.25], ["Sn", "8f", 0, 0.4158, 0.6022]], "relaxed_in": "r²SCAN", "starting_structure": "a calculated one from the Alexandria database"}, "values": {"unscreened_plasma_energy_of_free_electrons_eV": 2.23, "least_unscreened_plasma_energy_over_polarisations_eV": 1.57, "polarisation_of_plasmon_and_onset": "along a", "lowest_plasmon_eV": 11.39, "interband_onset_eV": null, "reflectance_percent": {"450 nm": 52, "550 nm": 50, "633 nm": 54, "650 nm": 53}, "permittivity_at_633_nm": {"ε1": 5.0, "ε2": 22}, "dip_in_reflectance": {"wavelength_nm": 420, "reflectance_percent": 49}, "interband_ε2": {"0.5 eV": 29, "0.75 eV": 19, "1 eV": 17, "1.25 eV": 17, "1.5 eV": 19, "2 eV": 22, "3 eV": 13, "5 eV": 4.8}, "colour_CIELAB": {"L*": 77, "a*": 3, "b*": 0, "C*": 3}, "sunlight_absorbed_by_an_opaque_piece_percent": 50, "daylight_through_a_10_nm_film_percent": 24, "width_of_hyperbolic_range_eV": 0.0, "absorption_of_a_small_sphere_in_water_um2_per_um3": {"400 to 700 nm": 14, "700 to 1350 nm": 4.8}, "mean_interband_ε2_from_800_to_2500_nm": 19}, "ground_state": {"method": "r²SCAN", "program": "dft", "energy_above_hull_meV_per_atom": 57, "magnetic_order": "none"}, "notes_on_the_results": {"notes": ["The free electrons' plasma energy is 2.23 eV (2.8 along a, 1.6 along b and 2.2 along c). The plasmon is given for light polarised along a, where the crystal conducts best. That polarisation's ε₁ first rises through zero at 1.10 eV, but with an ε₂ of 12 that is too damped to count as a plasmon. The lowest zero that is sharp, or has little loss, is the plasmon at 11.39 eV.", "Up to 8 eV, the mean ε₂ of the transitions between bands has a local peak of 22 at 1.9 eV. For light polarised along a, the ε₂ of the transitions between bands is already over 1 at 0.3 eV, the lowest energy that is looked at, so no onset is given. A clear window, in which it stays under 1 just above the plasmon, is looked for only where the plasmon lies under 5 eV.", "At 633 nm, by axis, ε is 5.4 + 19i along a, 14 + 21i along b and −4.9 + 27i along c. Depending on the polarisation, it reflects 49% along a, 50% along b and 62% along c, a contrast of 13 points.", "The absorption of a small sphere of it in water has no strong, clear peak between 0.5 and 5 eV, but rises to 111 μm² per μm³ by 5 eV. The sphere's plasmon needs ε₁ near −3.5 and a small ε₂.", "From 1.83 eV to 3.20 eV, ε₁ is negative for one polarisation and positive for another, and that is the widest of several such stretches. But to count as hyperbolic it has to be larger in size than ε₂ in both, and no such range is 0.05 eV wide. Within that stretch it comes nearest at 2.15 eV, where ε is 1.8 + 18i along a, 5.0 + 19i along b and −5.4 + 20i along c."]}, "run_times": {"this_property": ["r²SCAN single point with independent-particle optics (14 atoms, 180 k-points, 242 bands, k·p interpolation between the k-points): 84 s on 16 vCPUs (AMD EPYC)."]}}